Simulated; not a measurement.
{"formula": "MgP2O6", "space_group": "C2/c", "property": "elastic stiffness", "method": {"name": "r²SCAN, from the stresses under strains of about 1% with the atoms relaxed, at 0 K", "program": "dft", "known_error": "In our tests of r²SCAN on semiconductors and insulators without moments, the bulk modulus was typically 6% from the measured one (167 crystals), and the shear modulus 4%, mostly too high (57)."}, "notes": ["The constants are the independent ones, in Voigt's notation, with x along a and y in the plane of a and b.", "The first three moduli are a polycrystal's, as Hill's means of Reuss's and Voigt's bounds, and they give the sound speeds and the Debye temperature. The hydrostatic bulk modulus is a single crystal's, in the limit of zero pressure. The minimum conductivity is Cahill's estimate of what vibrations alone would carry in the same solid fully disordered, at high temperature, and isn't the crystal's.", "An elastically stable crystal can still have unstable vibrations.", "The remaining notes are on the crystal's structure and ground state.", "A crystal with this formula and space group has been made, but this one began from another, predicted structure, and needn't have the same arrangement of atoms.", "The gap in r²SCAN is typically 20 to 30% too narrow, by our tests."], "values": {"bulk_modulus_GPa": 87.2, "shear_modulus_GPa": 57.7, "young_modulus_GPa": 142, "poisson_ratio": 0.23, "elastically_stable": true, "elastic_constants_GPa": {"C11": 162, "C12": 53.2, "C13": 39.5, "C22": 138, "C23": 45.2, "C33": 223, "C44": 58.6, "C55": 54.1, "C66": 59.2, "C15": 7.4, "C25": -7.3, "C35": -28.5, "C46": -11.0}, "density_g_per_cm3": 2.98, "hydrostatic_bulk_modulus_GPa": 85.6, "bulk_modulus_bounds_GPa": [85.6, 88.8], "shear_modulus_bounds_GPa": [55.4, 60.1], "universal_anisotropy_index": 0.46, "bulk_over_shear_modulus": 1.51, "young_moduli_along_x_y_z_GPa": [136, 116, 190], "linear_compressibilities_along_x_y_z_per_TPa": [3.75, 4.87, 3.06], "longitudinal_sound_speed_km_per_s": 7.42, "transverse_sound_speed_km_per_s": 4.4, "mean_sound_speed_km_per_s": 4.87, "debye_temperature_K": 647, "minimum_lattice_thermal_conductivity_W_per_m_K": 1.8}, "measured": ["Measured on Mg(PO3)2 (amorphous): density 2.43 g/cm³ (melt-quenched glass)."], "structure": {"cell": {"a": 9.676, "b": 8.828, "c": 4.993, "beta": 107.94}, "sites": [["Mg", "4e", 0, 0.11, 0.25], ["P", "8f", 0.2122, 0.4101, 0.2403], ["O", "8f", 0.1256, 0.0713, 0.6591], ["O", "8f", 0.1483, 0.2564, 0.1985], ["O", "8f", 0.1464, 0.4978, 0.4548]], "relaxed_in": "r²SCAN", "starting_structure": "a calculated one from the Alexandria database"}, "ground_state": {"method": "r²SCAN", "program": "dft", "energy_above_hull_meV_per_atom": 0, "magnetic_order": "none"}, "run_times": {"this_property": ["r²SCAN relaxation in a fixed cell for the elastic constants, 9 runs (18 atoms, 90 k-points): from 7 s to 29 s (both of those: 6 steps) on 16 vCPUs, summing to 2.2 min."]}}